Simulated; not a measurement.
{"formula": "CrPaZrO6", "space_group": "P-31c", "property": "magnetic ordering temperature, exchange couplings and magnons", "method": {"name": "r²SCAN+U (U = 1 eV on Cr) fit to collinear orders' energies, with a classical Monte Carlo", "program": "The DFT code and UppASD 6.0.2", "known_error": "On oxides and fluorides with a U it was mostly too low, and came within a quarter of the measured ordering temperature for 7 of 9 in our first test but only 1 of 11 in a second, where it gave 0.1 to 2 times the measured one, and it was far too high for a ferromagnetic iodide."}, "notes": ["These values belong to the calculated collinear order, which may well not be the real one, and another order would have others.", "The couplings are from the energies of collinear orders, with the relaxed crystal held. 11 runs were made, in cells of up to 36 atoms. The k-meshes have 24 to 48 points.", "The Curie–Weiss temperature is much rougher than an ordering temperature, and can have the wrong sign where couplings compete.", "A coupling's neighbours are the number of such pairs that an atom of its first site has, on average.", "With the same couplings, quantum spins S would have mean-field and Curie–Weiss temperatures (S + 1)/S times as large as these classical ones.", "With a U the couplings and magnons may still be too strong. Classical spins order too low, which can hide that in the temperature.", "The values leave out spin–orbit coupling.", "The remaining notes are on the crystal's structure and ground state.", "Few compounds of Pa have been made, so a missing competing phase is likelier than usual.", "In our tests on oxides, the gap in r²SCAN with a U missed measured ones by 0.5 eV on average, and was about as often too wide as too narrow.", "r²SCAN+U can choose the wrong magnetic order, or give one to a crystal that really has none."], "caution": "The crystal's structure or ground state is in some doubt; see the notes after the results.", "values": {"curie_temperature_K": 6.0, "mean_field_temperature_K": 7.5, "curie_weiss_temperature_K": 7.5, "model_keeps_the_order": true, "magnon_bandwidth_meV": 2.0, "spin_wave_stiffness_meV_Å2": 6.7, "exchange_stiffness_pJ_per_m": 0.07, "mean_spins_with_what_they_induce_μB": {"Cr": 3.0}, "chief_couplings": [{"pair": "Cr–Cr", "distance_Å": 4.25, "neighbours": 2, "J_meV": 0.07}, {"pair": "Cr–Cr", "distance_Å": 5.51, "neighbours": 6, "J_meV": 0.22}, {"pair": "Cr–Cr", "distance_Å": 6.96, "neighbours": 6, "J_meV": 0.08}, {"pair": "Cr–Cr", "distance_Å": 8.5, "neighbours": 2, "J_meV": 0.0}]}, "structure": {"cell": {"a": 5.513, "c": 8.504}, "sites": [["Cr", "2b", 0, 0, 0], ["Pa", "2c", "1/3", "2/3", 0.25], ["Zr", "2d", "2/3", "1/3", 0.25], ["O", "12i", 0.011, 0.3284, 0.6258]], "relaxed_in": "r²SCAN+U (U = 1 eV on Cr)", "starting_structure": "a calculated one from the Alexandria database"}, "ground_state": {"method": "r²SCAN+U", "program": "dft", "energy_above_hull_meV_per_atom": 299, "magnetic_order": "ferromagnetic", "kind_of_order_is_decided_in_this_method": false}, "notes_on_the_results": {"notes": ["They are fitted to E = −Σ J e·e over pairs of unit vectors, so a positive J favours parallel spins. There are 4 couplings, out to 8.5 Å, which take in those of longer bonds. The fit has no separate term for one bond within that reach, at 6.96 Å, so its coupling is either missing or taken in by others. The fit misses the energies by 0.00 meV per spin, where those energies span 1.2 meV per spin.", "All of one atom's couplings add up to: Cr +1.93 meV.", "In the model this order is stable against every small turn, so no spiral, canting or other order lies lower.", "The magnons are from linear spin-wave theory without anisotropy. Their stiffness is the geometric mean of three principal values that run from 3.7 to 9.1 meV Å².", "The remaining notes are on the crystal's structure and ground state.", "The magnetic order is undecided, since the lowest states are too close to rank with confidence.", "The gap depends on the order: in r²SCAN+U and on the same k-points, another state, with opposed spins and no net moment, has a gap that is 0.20 eV wider."]}, "run_times": {"this_property": ["r²SCAN+U single point, 2 runs (18 atoms, 48 k-points, spin-polarised): 23 to 26 s each on 4 vCPUs (Intel Xeon).", "r²SCAN+U single point, 9 runs (36 atoms, spin-polarised): from 25 s (24 k-points) to 43 s (32 k-points) on 16 vCPUs (Intel Xeon), summing to 5.1 min.", "UppASD, classical Heisenberg Monte Carlo temperature scan with the model's ground state and spin waves (2 spins and 16 couplings per cell, supercells of some thousands of spins): 14 s on 16 vCPUs (Intel Xeon).", "Together these used 89 vCPU-minutes."]}}